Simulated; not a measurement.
{"formula": "CaMnP2O7", "space_group": "P-1", "property": "band gap and magnetic moments under pressure", "method": {"name": "r²SCAN+U (U = 1.7 eV on Mn), from cells of slightly less and more volume with the shape and atoms relaxed, at 0 K", "program": "dft", "known_error": "In our tests of r²SCAN on nine mostly stiff crystals without moments, the gap's dE/d ln V was on average 1.0 eV from the measured one and its dE/dP 7 meV per GPa, though a soft crystal's error per GPa can be many times that, and those tests say nothing of a magnet's slopes."}, "notes": ["The remaining notes are on the crystal's structure and ground state.", "In our tests on oxides of divalent Mn or Ni, the gap in r²SCAN with a U was mostly too narrow, by up to 1.8 eV.", "r²SCAN+U can choose the wrong magnetic order, or give one to a crystal that really has none."], "caution": "Some of these results are doubtful; see the notes after them.", "values": {"gap_slope_with_pressure_meV_per_GPa": null, "gap_slope_with_log_volume_eV": null, "least_direct_gap_slope_with_log_volume_eV": null, "log_moment_slope_with_log_volume": 0.01, "hydrostatic_bulk_modulus_GPa": 62.8}, "structure": {"cell": {"a": 6.548, "b": 6.644, "c": 6.606, "alpha": 65.94, "beta": 83.15, "gamma": 87.22}, "sites": [["Ca", "2i", 0.1298, 0.3147, 0.2358], ["Mn", "2i", 0.3497, 0.7332, 0.3951], ["P", "2i", 0.1459, 0.2405, 0.7357], ["P", "2i", 0.3675, 0.8183, 0.864], ["O", "2i", 0.0199, 0.8087, 0.3822], ["O", "2i", 0.0672, 0.3573, 0.8821], ["O", "2i", 0.2366, 0.0162, 0.9017], ["O", "2i", 0.2537, 0.7588, 0.7098], ["O", "2i", 0.322, 0.3612, 0.5554], ["O", "2i", 0.3673, 0.6439, 0.1006], ["O", "2i", 0.4192, 0.0862, 0.2425]], "relaxed_in": "r²SCAN+U (U = 1.7 eV on Mn)", "starting_structure": "a measured one from the Crystallography Open Database"}, "ground_state": {"method": "r²SCAN+U", "program": "dft", "energy_above_hull_meV_per_atom": 0, "band_gap_eV": 4.77, "magnetic_order": "antiferromagnetic"}, "notes_on_the_results": {"notes": ["With 2% less and more volume (steps of 0.02 in ln V), and the shape and atoms relaxed, in the same magnetic order, the pressure changes by +1.29 and −1.23 GPa, which is a bulk modulus of 62.8 GPa. Each 1% of volume changes a by 0.12%, b by 0.76% and c by 0.20%, and the angles too.", "The r²SCAN+U gap changes by −4 meV when squeezed and by −25 meV when stretched. Those make no single slope. The squeezed side alone gives a dE/d ln V of 0.21 eV and the stretched side −1.25, and neither counts as a result.", "The least direct gap changes by +4 meV when squeezed and by −27 meV when stretched. Those make no single slope. The squeezed side alone gives a dE/d ln V of −0.21 eV and the stretched side −1.37, and neither counts as a result.", "The integral of the spin density's size, which is 0.45 μB per atom, changes by −0.01% when squeezed and by +0.01% when stretched, so d ln m/d ln V is 0.01."]}, "run_times": {"this_property": ["r²SCAN+U relaxation in a fixed cell, 11 runs (44 atoms, 90 k-points, spin-polarised): from 87 s (4 steps) to 3.0 min (7 steps) on 16 vCPUs (AMD EPYC), summing to 21 min.", "r²SCAN+U single point with band energies, 3 runs (44 atoms, 90 k-points, spin-polarised): from 76 s (bands at 81 k-points) to 1.7 min (bands at 80 k-points) on 16 vCPUs (AMD EPYC), summing to 4.6 min.", "Together these used 6.9 vCPU-hours."]}}